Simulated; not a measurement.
{"formula": "Rb4H2IBr", "space_group": "P2/m", "property": "effective masses", "method": {"name": "r²SCAN+rVV10 without spin–orbit coupling or phonons, as the bare bands' conductivity masses, averaged over each edge's carriers at 300 K", "program": "The DFT code and BoltzTraP2 26.3.1", "known_error": "We have no test on bands as narrow as its holes', whose masses depend strongly on the functional, and whose real carriers often hop as small polarons, while in our tests the electrons' masses of 12 semiconductors were 8% off HSE06's."}, "notes": ["A carrier's mass is the harmonic mean over directions.", "The distance to the next band is the least at one k-point, among the states within 0.1 eV of the edge.", "A density-of-states mass gives the effective density of states at 300 K, and can lie under the conductivity mass where a band isn't parabolic.", "Values are capped at 50 mₑ. A heavier mass is only rough, and the interpolation's noise can make it far too light.", "Coordinates of k are in the reciprocal axes of the conventional cell.", "The remaining notes are on the crystal's structure and ground state.", "The gap in r²SCAN+rVV10 is typically 20 to 30% too narrow, by our tests."], "structure": {"cell": {"a": 7.996, "b": 4.617, "c": 8.12, "beta": 109.19}, "sites": [["Rb", "2m", 0.2747, 0, 0.7949], ["Rb", "2n", 0.2473, 0.5, 0.2129], ["H", "1a", 0, 0, 0], ["H", "1e", 0.5, 0.5, 0], ["I", "1f", 0, 0.5, 0.5], ["Br", "1g", 0.5, 0, 0.5]], "relaxed_in": "r²SCAN+rVV10", "starting_structure": "a calculated one from the Alexandria database"}, "values": {"electron_mass_mₑ": 0.49, "electron_masses_by_direction_mₑ": {"normal to the ab plane": 0.38, "along a": 0.57, "along b": 0.57}, "electron_density_of_states_mass_mₑ": 0.49, "effective_density_of_conduction_states_at_300_K_per_cm3": 8.6e+18, "conduction_bottom_at": "zone-boundary point k = (0, 0, 0.5)", "distance_to_the_next_conduction_band_eV": 0.19, "hole_mass_mₑ": 12, "hole_masses_by_direction_mₑ": {"along b": 5.5, "at 7° from [10−1]": 24, "at 8° from [101]": "over 50"}, "hole_density_of_states_mass_mₑ": 8.9, "effective_density_of_valence_states_at_300_K_per_cm3": 6.6e+20, "valence_top_at": "zone-boundary point k = (0.5, 0.5, 0)", "distance_to_the_next_valence_band_eV": 0.22}, "ground_state": {"method": "r²SCAN+rVV10", "program": "dft", "energy_above_hull_meV_per_atom": 40, "magnetic_order": "none"}, "notes_on_the_results": {"notes": ["Holes, whose edge lies at the zone-boundary point k = (0.5, 0.5, 0): 5.52 mₑ along b, 23.7 at 7° from [10−1] and 55 at 8° from [101], with a harmonic mean of 12.4. Their density-of-states mass, with all bands and valleys, is 8.89 mₑ. At the edge's own wavevector, the next band lies 0.24 eV lower. Among the states within 0.1 eV of the edge, that vertical distance falls to about 0.22 eV."]}, "run_times": {"this_property": ["r²SCAN+rVV10 single point with band energies, 5 runs (8 atoms, 32 k-points): from 4 s (bands at 227 k-points) to 9 s (bands at 320 k-points) on 16 vCPUs, summing to 33 s.", "r²SCAN+rVV10 single point with band energies (8 atoms, 32 k-points, bands at 48 k-points): 16 s on 4 vCPUs (Intel Xeon).", "BoltzTraP2, band interpolation and Boltzmann transport (8 atoms, 4 bands, 435 irreducible k-points): 18 s on 4 vCPUs (AMD EPYC).", "Together these used 11 vCPU-minutes."]}}